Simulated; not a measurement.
{"formula": "C10H18", "space_group": "P2_1/c", "property": "relaxed structure and formation energy", "method": {"name": "r²SCAN+rVV10", "program": "dft", "known_error": "On molecular and organic crystals with hydrogen in our tests, none with a Hubbard U, it put 14 formation energies 0.1 eV per atom below their measured enthalpies, and made volumes 5% too small, on average. Its competing phases and elements may have used any of our builds. Put on one zero, their energies agreed within 0.13 meV per atom in nine of ten, but about one magnetic run in fifty ended in another state."}, "notes": ["The hull is built from a list of measured and predicted phases of these elements, in the same method. Most of those were relaxed by a learned potential and then loosely by DFT, which in a few left the potential's cell as it was.", "The formation energy leaves out zero-point energy, which matters with so much hydrogen.", "The cohesive energy is relative to free atoms, and not to free molecules.", "An organic compound can lie far above the hull and still keep, since its bonds change only over high barriers.", "The groups are judged by their atoms' distances, and leave out bonds to metals.", "A label such as C1 counts that element's sites, in the structure's order.", "The formation energy is relative to graphite and H₂ molecules.", "Our list of phases has no other structure of this formula, so none was compared.", "In a crystal of molecules, the gap in r²SCAN+rVV10 was typically 35 to 45% narrower than by G₀W₀ in our tests."], "values": {"formation_energy_eV_per_atom": -0.098, "energy_above_hull_meV_per_atom": 109, "cohesive_energy_eV_per_atom": 4.35, "band_gap_eV": 4.92, "gap_is_direct": false, "least_direct_gap_eV": 5.12, "density_g_per_cm3": 1.03, "volume_Å3_per_atom": 7.96, "magnetic_order": "none", "covalent_groups_of_non_metals_per_formula_unit": {"C10H18": 1}, "dimensions_of_bonding": 0, "is_polar": false, "nearest_neighbours_Å": {"C–H": 1.08}, "neighbours": {"C1, C2 and C3": "2 H at 1.10 Å (106 to 107° apart) and 2 C at 1.49 to 1.53 Å (C–C–C 112 to 113°)", "C4": "1 H at 1.09 Å and 2 C at 1.33 and 1.49 Å (C–C–C 124°)", "C5": "2 H at 1.08 and 1.09 Å (117° apart) and 1 C at 1.33 Å", "H1, H2, H3, H4, H5, H6, H7, H8 and H9": "1 C at 1.08 to 1.10 Å"}, "lowest_mixture_of_other_formulas": [{"formula": "CH4", "space_group": "I-43m", "share_of_atoms": 0.804, "formation_energy_eV_per_atom": -0.258, "structure_is_from": "the Materials Project"}, {"formula": "C", "share_of_atoms": 0.196}], "energy_above_that_mixture_meV_per_atom": 109}, "measured": ["Measured at 150 K: a = 11.648 Å, b = 4.900 Å, c = 8.819 Å and β = 105.31° (Bond, Chemical Communications, 2002; COD 7111226). The relaxed volume is 8.2% smaller. In the measured cell, the relaxed fractional coordinates put every atom but H within 0.09 Å of its measured place, and every H within 0.23 Å. A measured place of H is often rough, above all where it was found with X-rays, which hardly see H and put it too near the atom that it is bonded to.", "Measured: volume 8.67 Å³/atom (150 K, diffraction).", "Measured: volume 7.68 Å³/atom (100 K, diffraction)."], "structure": {"cell": {"a": 11.499, "b": 4.774, "c": 8.469, "beta": 106.59}, "sites": [["C", "4e", 0.0628, 0.061, 0.0096], ["C", "4e", 0.1253, 0.5641, 0.3901], ["C", "4e", 0.2521, 0.0569, 0.9106], ["C", "4e", 0.3149, 0.5826, 0.3], ["C", "4e", 0.4136, 0.7407, 0.3527], ["H", "4e", 0.0555, 0.2111, 0.4922], ["H", "4e", 0.0689, 0.5319, 0.2631], ["H", "4e", 0.12, 0.0275, 0.1361], ["H", "4e", 0.1328, 0.7084, 0.9083], ["H", "4e", 0.2441, 0.2824, 0.8842], ["H", "4e", 0.2738, 0.5547, 0.168], ["H", "4e", 0.3067, 0.0345, 0.0391], ["H", "4e", 0.4559, 0.6564, 0.7691], ["H", "4e", 0.4566, 0.7304, 0.9836]], "relaxed_in": "r²SCAN+rVV10", "before_relaxation": {"source": "a measured one from the Crystallography Open Database", "space_group": "P2_1/c", "cell": {"a": 11.648, "b": 4.9, "c": 8.819, "beta": 105.31}, "sites": [["C", "4e", 0.0614, 0.0603, 0.0075], ["C", "4e", 0.1255, 0.5651, 0.3941], ["C", "4e", 0.2496, 0.0537, 0.911], ["C", "4e", 0.3126, 0.5807, 0.3025], ["C", "4e", 0.4072, 0.734, 0.3478], ["H", "4e", 0.0542, 0.242, 0.486], ["H", "4e", 0.08, 0.548, 0.287], ["H", "4e", 0.1099, 0.036, 0.115], ["H", "4e", 0.129, 0.746, 0.914], ["H", "4e", 0.244, 0.249, 0.892], ["H", "4e", 0.28, 0.553, 0.193], ["H", "4e", 0.295, 0.035, 0.018], ["H", "4e", 0.442, 0.676, 0.775], ["H", "4e", 0.444, 0.732, 0.962]]}}, "notes_on_the_results": {"notes": ["DFT reaches this structure both by itself and after a learned potential has taken the relaxation's first steps. No distortion of lower symmetry was looked for, except any that an order of spins or orbitals brings, so the crystal may be unstable against one.", "Its volume ends 8% smaller than in the measured structure from which it began. The calculation leaves out thermal and zero-point expansion.", "The strongest bonds, judged by their lengths, form separate C₁₀H₁₈ groups, and the shortest contact between those is H–H at 2.36 Å. Between atoms other than H it is C–C at 3.55 Å.", "No moments survive from a start with parallel spins.", "The band gap is indirect, from the zone-boundary point k = (0.5, 0.5, −0.5) to a point near k = (0.22, 0, −0.5). The least direct gap lies at a point near k = (0.33, 0, −0.42). Here k is in the reciprocal axes of the conventional cell."]}, "run_times": {"relaxation_and_ground_state": ["The learned potential PET-MAD, first guess at the structure, which DFT may not use (56 atoms): 25 s on 4 vCPUs (AMD EPYC).", "r²SCAN+rVV10 single point, 2 runs (56 atoms, spin-polarised): 7 s (18 k-points) and 9 s (24 k-points) on 16 vCPUs (AMD EPYC).", "r²SCAN+rVV10 relaxation, 5 runs (56 atoms): from 10 s (24 k-points, 2 steps) to 21 s (18 k-points, 19 steps) on 16 vCPUs (AMD EPYC), summing to 77 s.", "r²SCAN+rVV10 single point with band energies, 3 runs (56 atoms, 24 k-points): from 6 s (bands at 35 k-points) to 11 s (bands at 74 k-points) on 16 vCPUs (AMD EPYC), summing to 23 s.", "Together these used 33 vCPU-minutes."]}}